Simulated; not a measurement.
{"material": "amorphous SiO₂/largely crystalline HfO₂ with an oxide layer of 75% Sr and 25% Al", "family": "dipole layers between amorphous silica and largely crystalline hafnia", "design": {"dopant": "Al", "codopant": "Sr", "share": 75}, "added_cations_1e14_per_cm2": {"Al": 1.81, "Sr": 5.44}, "method": "Learned potentials made this structure. NEP89 quenched the two films, and PET-MAD relaxed them, and then, with every mass set to 25 u, melted the middle of the stack at 5000 K, held it at 3200 K for 4.5 ps, cooled it to 1400 K in 9 ps and then to 100 K, and relaxed it. r²SCAN at 500 eV (PAW, Γ point, dipole correction) then relaxed it for up to 12 steps, towards 0.12 eV/Å. Atoms tagged 0 stayed where the potentials put them, and those tagged 2 moved as one body. The undoped stacks' and crystalline oxides' values were calculated beforehand in the DFT code, with the same PAW files. A threshold shift is the vacuum step of a blank, which is the same stack with a layer of HfO₂, less this stack's.", "check_against_measurements": "This method missed its check: for six elements, differences between mean shifts were 0.32 V off, where 0.25 was allowed and predicting no change gives 0.44. That supports a large change's direction, and not its size. The other quantities are unchecked. Measured with Al alone, in other stacks: +40 mV for each 10¹⁴/cm² (Suarez-Segovia et al., IEEE Electron Device Letters), and +0.12 V for 0.56 nm of its oxide (Zheng et al., IEEE Transactions on Electron Devices, 2022). Measured with Sr alone, in other stacks: the most negative of five caps of unknown dose (Kirsch et al., Applied Physics Letters, 2008), whose shifts were 0.25 to 0.6 V in size (Sivasubramani et al., VLSI Symposium 2007).", "limits": "There is no silicon channel, gate metal or fixed charge, and the layer was put at the interface by hand. The potentials have no explicit long-range electrostatics. PET-MAD's energies favour large dipoles more than r²SCAN's do, so it probably exaggerates differences between layers. The slab's free faces can set its gap. The melt's height is fixed by an assumed volume for each oxide, which the added thickness mostly repeats.", "note": "This is one small glass. Its step scatters from glass to glass by 0.6 to 1.2 V, depending on the layer, so only the mean of many is a prediction. A state's shares are as the DFT code divides it among the atoms, and another division would give other shares.", "zero_of_the_shifts": "The blank only adds HfO₂ to HfO₂, which should shift nothing, yet its vacuum step lies 0.26 ± 0.05 V from that of the stack with no layer, for an unknown cause. So the zero of these shifts is unsure by about that much, and those from the blank were mostly more negative than the measured ones.", "threshold_shift_of_all_cells_V": {"mean": -0.864, "standard_error": 0.083, "cells": 128, "mean_from_the_stack_with_no_layer": -0.599}, "r2SCAN": {"vacuum_step_hafnia_less_silica_eV": -1.903, "slab_gap_eV": 3.384, "highest_filled_state_shares": {"O": 0.95, "Si": 0.04, "Hf": 0.0, "Al": 0.0, "Sr": 0.01}, "lowest_empty_state_shares": {"O": 0.41, "Si": 0.0, "Hf": 0.57, "Al": 0.0, "Sr": 0.02}, "threshold_shift_V": 0.078, "largest_force_left_eV_per_angstrom": 0.066, "dopants": {"Al": {"effective_coordination_number": 3.94, "oxygen_bond_angstrom": 1.801, "share_of_its_oxygens_on_Si": 0.25, "share_of_its_oxygens_on_Hf": 0.75}, "Sr": {"effective_coordination_number": 4.89, "oxygen_bond_angstrom": 2.532, "share_of_its_oxygens_on_Si": 0.65, "share_of_its_oxygens_on_Hf": 0.46}}, "Si_O_Si_bridges": 41, "oxygens_on_one_Si": 14, "O_O_bonds": 0}, "structure_from_the_learned_potentials": {"cell_angstrom": [10.5, 10.5, 29.0], "elements": "O Si O O O O O O Si Si O O O Si O O O Si O O Si O O O Si Si O Si Si Si Si O O O O O O Si Si O Si O Si O O O O O Si Si O O O Si O O O Si O O Si O Si O O Si Si O O O O O Hf O O O Hf O O O O O O O O O Hf O Hf O O O O O O O Hf O O O O O Hf O Hf O O O Hf O Hf Hf Hf O O O Hf O Hf Hf O O O Hf Hf O Hf O Hf O O Hf O O O Hf O Hf Hf Hf O Hf O O Al Al O Sr O O Sr O O O Sr O Sr O Sr Sr O", "tags": "11000011000111110101000110110001100010001001010111000100100101010110100021211122221122221212212211122111121222221212111121122122212211111212211111111111111111111", "positions_angstrom": [[8.572, 3.858, 12.185], [0.86, 1.072, 9.316], [7.84, 9.416, 5.674], [8.157, 5.403, 7.463], [1.144, 0.239, 5.92], [3.814, 4.537, 5.661], [8.025, 9.558, 9.928], [6.658, 1.131, 9.784], [5.002, 1.686, 6.196], [2.759, 5.348, 6.624], [5.724, 2.92, 5.45], [5.921, 10.156, 12.842], [3.47, 9.66, 12.148], [1.939, 9.682, 11.636], [7.489, 6.173, 11.497], [5.215, 5.244, 12.553], [7.448, 3.324, 8.972], [8.829, 5.201, 11.374], [1.737, 1.59, 8.043], [1.483, 8.076, 11.768], [8.158, 5.497, 5.836], [0.932, 2.723, 5.722], [3.029, 6.828, 6.042], [9.264, 4.968, 9.83], [10.368, 7.722, 11.47], [9.995, 9.21, 8.726], [10.168, 8.174, 9.978], [3.434, 3.784, 15.024], [6.322, 9.556, 6.24], [4.019, 7.942, 6.658], [8.679, 4.283, 8.513], [5.317, 5.843, 9.995], [10.085, 6.182, 11.871], [1.177, 5.092, 6.522], [6.14, 9.698, 7.858], [0.122, 8.522, 5.678], [3.485, 5.398, 15.521], [4.744, 5.787, 8.52], [5.435, 4.437, 5.905], [9.903, 0.354, 8.776], [5.864, 6.223, 11.475], [5.652, 0.36, 5.58], [0.051, 3.935, 6.3], [6.977, 1.462, 15.391], [9.838, 3.474, 7.695], [4.894, 3.102, 10.051], [8.956, 8.503, 7.714], [1.746, 10.428, 10.214], [10.188, 9.724, 13.505], [6.011, 2.479, 9.13], [4.578, 7.365, 8.094], [5.369, 8.294, 5.826], [9.338, 4.465, 5.346], [5.098, 9.324, 11.797], [8.583, 6.984, 5.435], [2.973, 9.179, 6.567], [0.554, 2.202, 10.386], [1.333, 9.26, 6.524], [5.412, 1.902, 7.741], [2.939, 3.825, 13.497], [9.041, 8.372, 6.092], [5.219, 7.671, 11.933], [1.845, 1.586, 6.423], [5.285, 9.54, 10.221], [5.596, 4.886, 7.467], [8.466, 0.794, 15.32], [6.614, 10.012, 9.392], [3.397, 1.702, 6.013], [0.949, 10.442, 12.725], [3.217, 5.222, 8.206], [0.969, 8.95, 8.081], [6.674, 5.241, 5.206], [6.559, 7.751, 23.368], [0.17, 8.912, 14.797], [0.015, 6.012, 23.741], [4.963, 3.152, 15.262], [9.709, 8.228, 16.418], [9.638, 2.596, 20.169], [2.457, 9.508, 23.788], [5.262, 9.5, 23.737], [2.775, 4.253, 21.964], [0.056, 4.264, 21.778], [3.89, 9.53, 20.025], [7.569, 6.18, 19.605], [2.458, 6.002, 23.782], [8.031, 0.754, 21.977], [6.557, 0.751, 23.364], [7.703, 9.504, 23.794], [0.65, 3.918, 19.819], [0.062, 0.755, 21.781], [6.135, 7.304, 17.784], [0.007, 2.515, 23.732], [2.781, 0.753, 21.973], [2.668, 4.151, 18.669], [5.312, 7.745, 21.779], [8.034, 7.758, 21.983], [6.108, 2.717, 16.962], [4.366, 2.244, 17.858], [4.415, 10.145, 17.578], [5.305, 4.25, 21.771], [2.451, 2.507, 23.783], [9.52, 8.692, 12.456], [2.792, 9.251, 18.297], [9.298, 9.689, 20.159], [4.481, 4.184, 19.488], [0.064, 7.769, 21.788], [0.38, 3.451, 17.85], [8.028, 4.259, 21.971], [3.896, 6.002, 22.254], [7.698, 2.504, 23.783], [9.146, 6.008, 22.267], [1.308, 4.256, 23.361], [4.771, 6.818, 16.328], [5.311, 0.747, 21.776], [1.941, 0.77, 18.082], [5.26, 5.996, 23.733], [6.068, 7.42, 19.793], [6.747, 1.207, 18.255], [10.432, 7.96, 19.554], [7.584, 5.706, 17.511], [5.256, 2.503, 23.73], [3.312, 7.417, 17.611], [5.8, 4.469, 18.052], [1.313, 7.758, 23.371], [1.308, 0.757, 23.366], [0.792, 8.191, 17.591], [3.897, 9.504, 22.26], [7.703, 6.001, 23.792], [9.141, 2.508, 22.258], [4.449, 6.106, 20.111], [0.013, 9.516, 23.752], [3.892, 2.504, 22.253], [4.431, 2.357, 20.255], [6.513, 9.473, 19.637], [1.31, 9.372, 19.794], [8.079, 10.132, 18.538], [9.279, 6.316, 16.442], [6.553, 4.252, 23.359], [0.496, 0.829, 19.718], [9.15, 9.508, 22.272], [2.782, 7.756, 21.976], [5.052, 0.584, 19.331], [1.722, 2.314, 20.159], [0.32, 5.997, 19.501], [2.531, 2.465, 17.727], [9.481, 2.563, 17.35], [8.787, 8.22, 18.246], [3.325, 6.634, 13.278], [8.993, 0.3, 13.823], [2.435, 3.04, 16.058], [2.87, 3.164, 11.165], [9.539, 1.886, 15.751], [6.506, 5.718, 15.81], [4.472, 8.063, 14.925], [6.852, 4.204, 13.907], [9.566, 0.977, 18.234], [4.917, 10.425, 14.95], [8.387, 9.92, 16.304], [1.474, 5.659, 17.13], [8.711, 1.348, 11.088], [8.038, 3.634, 17.271]]}, "structure_after_r2SCAN": {"cell_angstrom": [10.5, 10.5, 29.0], "elements": "O Si O O O O O O Si Si O O O Si O O O Si O O Si O O O Si Si O Si Si Si Si O O O O O O Si Si O Si O Si O O O O O Si Si O O O Si O O O Si O O Si O Si O O Si Si O O O O O Hf O O O Hf O O O O O O O O O Hf O Hf O O O O O O O Hf O O O O O Hf O Hf O O O Hf O Hf Hf Hf O O O Hf O Hf Hf O O O Hf Hf O Hf O Hf O O Hf O O O Hf O Hf Hf Hf O Hf O O Al Al O Sr O O Sr O O O Sr O Sr O Sr Sr O", "tags": "11000011000111110101000110110001100010001001010111000100100101010110100021211122221122221212212211122111121222221212111121122122212211111212211111111111111111111", "positions_angstrom": [[8.569, 3.874, 12.165], [0.855, 1.071, 9.312], [7.84, 9.416, 5.674], [8.157, 5.403, 7.463], [1.144, 0.239, 5.92], [3.814, 4.537, 5.661], [8.023, 9.569, 9.932], [6.654, 1.136, 9.78], [5.002, 1.686, 6.196], [2.759, 5.348, 6.624], [5.724, 2.92, 5.45], [5.895, 10.203, 12.824], [3.461, 9.632, 12.134], [1.935, 9.68, 11.623], [7.502, 6.199, 11.455], [5.255, 5.263, 12.561], [7.448, 3.324, 8.972], [8.829, 5.221, 11.359], [1.737, 1.59, 8.043], [1.469, 8.08, 11.765], [8.158, 5.497, 5.836], [0.932, 2.723, 5.722], [3.029, 6.828, 6.042], [9.275, 4.977, 9.821], [10.355, 7.732, 11.472], [9.995, 9.21, 8.726], [10.159, 8.171, 9.977], [3.4, 3.828, 15.005], [6.322, 9.556, 6.24], [4.019, 7.942, 6.658], [8.679, 4.283, 8.513], [5.303, 5.85, 10.001], [10.077, 6.192, 11.877], [1.177, 5.092, 6.522], [6.14, 9.698, 7.858], [0.122, 8.522, 5.678], [3.464, 5.441, 15.501], [4.744, 5.787, 8.52], [5.435, 4.437, 5.905], [9.903, 0.354, 8.776], [5.878, 6.24, 11.466], [5.652, 0.36, 5.58], [0.051, 3.935, 6.3], [6.989, 1.56, 15.333], [9.838, 3.474, 7.695], [4.891, 3.112, 10.041], [8.956, 8.503, 7.714], [1.743, 10.427, 10.203], [10.181, 9.761, 13.491], [6.008, 2.481, 9.126], [4.578, 7.365, 8.094], [5.369, 8.294, 5.826], [9.338, 4.465, 5.346], [5.093, 9.334, 11.788], [8.583, 6.984, 5.435], [2.973, 9.179, 6.567], [0.553, 2.205, 10.378], [1.333, 9.26, 6.524], [5.412, 1.902, 7.741], [2.921, 3.891, 13.476], [9.041, 8.372, 6.092], [5.245, 7.688, 11.932], [1.845, 1.586, 6.423], [5.277, 9.554, 10.214], [5.596, 4.886, 7.467], [8.468, 0.865, 15.283], [6.613, 10.018, 9.391], [3.397, 1.702, 6.013], [0.95, 10.454, 12.707], [3.217, 5.222, 8.206], [0.969, 8.95, 8.081], [6.674, 5.241, 5.206], [6.587, 7.834, 23.352], [0.16, 8.984, 14.804], [0.043, 6.096, 23.725], [4.917, 3.184, 15.241], [9.682, 8.289, 16.41], [9.642, 2.677, 20.157], [2.485, 9.592, 23.773], [5.29, 9.583, 23.722], [2.804, 4.336, 21.949], [0.084, 4.347, 21.762], [3.895, 9.604, 19.997], [7.552, 6.267, 19.59], [2.486, 6.086, 23.766], [8.059, 0.837, 21.961], [6.585, 0.835, 23.349], [7.731, 9.588, 23.778], [0.639, 4.0, 19.792], [0.09, 0.839, 21.765], [6.127, 7.358, 17.747], [0.035, 2.599, 23.716], [2.809, 0.837, 21.957], [2.661, 4.24, 18.646], [5.34, 7.829, 21.764], [8.062, 7.842, 21.968], [6.081, 2.786, 16.934], [4.342, 2.303, 17.83], [4.396, 10.202, 17.547], [5.333, 4.333, 21.756], [2.479, 2.591, 23.767], [9.517, 8.705, 12.464], [2.779, 9.309, 18.275], [9.303, 9.786, 20.139], [4.468, 4.266, 19.476], [0.092, 7.853, 21.773], [0.346, 3.551, 17.828], [8.056, 4.343, 21.956], [3.924, 6.086, 22.239], [7.726, 2.588, 23.767], [9.174, 6.092, 22.252], [1.336, 4.34, 23.345], [4.754, 6.853, 16.305], [5.339, 0.83, 21.761], [1.921, 0.836, 18.056], [5.288, 6.079, 23.717], [6.053, 7.51, 19.757], [6.728, 1.281, 18.211], [10.421, 8.039, 19.528], [7.56, 5.75, 17.497], [5.284, 2.587, 23.714], [3.298, 7.472, 17.582], [5.787, 4.52, 18.048], [1.342, 7.842, 23.355], [1.336, 0.84, 23.35], [0.775, 8.246, 17.568], [3.925, 9.587, 22.244], [7.731, 6.084, 23.776], [9.169, 2.592, 22.242], [4.452, 6.187, 20.094], [0.041, 9.6, 23.736], [3.92, 2.587, 22.238], [4.429, 2.436, 20.231], [6.507, 9.553, 19.602], [1.311, 9.436, 19.775], [8.074, 10.224, 18.516], [9.248, 6.386, 16.432], [6.582, 4.336, 23.344], [0.491, 0.9, 19.692], [9.178, 9.592, 22.256], [2.81, 7.839, 21.96], [5.037, 0.66, 19.29], [1.724, 2.391, 20.098], [0.311, 6.08, 19.497], [2.513, 2.534, 17.724], [9.474, 2.638, 17.308], [8.776, 8.316, 18.229], [3.337, 6.628, 13.245], [8.99, 0.348, 13.792], [2.395, 3.117, 16.054], [2.843, 3.192, 11.138], [9.55, 1.945, 15.719], [6.471, 5.715, 15.8], [4.483, 8.086, 14.894], [6.867, 4.173, 13.9], [9.556, 1.07, 18.211], [4.964, 10.443, 14.961], [8.362, 10.006, 16.275], [1.451, 5.714, 17.075], [8.709, 1.417, 11.068], [8.023, 3.69, 17.238]]}, "run_times": ["melt and quench of 2 cells with the learned potential PET-MAD, 64 runs (161 atoms): 2,512 to 5,317 s each on 4 vCPUs (AMD EPYC, Intel Xeon).", "r²SCAN relaxation, 128 runs (161 atoms): 124 to 1,238 s each on 16 vCPUs (AMD EPYC, Intel Xeon).", "HSE06 single point, 4 runs (161 atoms): 548 to 778 s each on 16 vCPUs (AMD EPYC, Intel Xeon)."]}